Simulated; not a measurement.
{"material": "amorphous Be₀.₆Zr₀.₄O₁.₄ on InP", "family": "amorphous insulators on silicon, germanium and other cubic channels", "design": {"channel": "InP", "host": "Be", "guest": "Zr", "share": 0.4, "nitrogen": 0}, "what": "one periodic stack of amorphous Be₀.₆Zr₀.₄O₁.₄ and InP(001), with two interfaces", "formula": "Be42In48Zr28O110P40", "method": "A stack is periodic, with two abrupt interfaces on InP(001), and has no native oxide, interlayer, hydrogen or fixed charge. Both of the channel's faces end in In. The insulator has just enough extra anions to take the electrons of the faces' cut bonds. The insulator was melted and quenched between the faces by the learned potential PET-MAD, with every mass set to 25 u, under restraints that keep the channel whole, its back bonds free of anions, the anions apart and the film unpolarised. Then r²SCAN relaxed it for up to about eight steps at one k-point, with the channel's inner planes held, and lined up the two sides by the potentials at their atoms. The insulator's edges are medians over 6 cells of the glass alone, which PET-MAD quenched and r²SCAN relaxed. They are from PBE0 with 1/ε∞ of exact exchange, in one snapshot of PET-MAD's zero-point and 300 K vibrations. The channel's edges are HSE06's at r²SCAN's lattice, with the valence edge raised as spin–orbit coupling raises r²SCAN's. The code is our DFT code, but for the channel's lattice and spin–orbit shift and the glass's ε∞, which are VASP's.", "check_against_measurements": {"summary": "This method failed its check, against internal photoemission from one group on 12 channels and photoemission from seven groups on silicon. Between channels, a change in the insulator's conduction edge over the channel's valence edge was 0.68 eV off (root mean square), where 0.5 was allowed and predicting no change gives 0.70. A change of insulator was 0.69 eV off for electrons, against 0.64, and 0.87 for holes, against 0.92. Without silica, both were about twice as far off as predicting no change. Against internal photoemission, the conduction edges of insulators other than silica lay 0.5 eV too low on silicon, on average, and 0.5 eV too high on germanium. Barriers for holes were 0.7 eV too high on average, and Al₂O₃'s and HfO₂'s on silicon 0.9 to 2.3 eV too high. Nine of the alloy channels weren't compared, SiGe among them. The channel's gap, which the barrier for electrons subtracts, is unchecked, as are the density, the permittivity and the bonds.", "properties": {}}, "caveats": ["The potential feels no long-range field, and it sets where the ions near the interface end up, and so the interface's dipole. Melting eight pairs again in r²SCAN moved their mean barriers by up to 0.7 eV, and the standard errors leave that out.", "A stack has a gap if r²SCAN gives it over 0.3 eV at its one k-point. The others are averaged in, and the mean is unsound if they are the majority.", "By our own rule, a cell is partly crystallised if its cations' strongest Bragg peak is over half a perfect crystal's. Glassy ones have 0.15 to 0.4 of it, and some lie between.", "The hybrid's gaps of these glasses can miss those of real films by about 2 eV either way. Silica's is 9.9 eV against a measured 8.9 (Afanas'ev and Stesmans, 2000)."], "this_stack": {"electron_barrier_ev": 2.701, "hole_barrier_ev": 2.417, "r2scan_gap_at_one_k_point_ev": 1.743}, "mean_of_all_stacks": {"electron_barrier_ev": 2.793, "hole_barrier_ev": 2.324, "percent_with_a_gap": 100.0}, "partly_crystallised": false, "strongest_bragg_peak_of_the_cations": 0.145, "mean_atom_of_the_channel_faces": {"bonds_to_insulator_anions": 2.438, "bonds_to_insulator_cations": 0.25, "bonds_along_the_face": 0.0, "share_with_under_four_bonds": 0.0}, "largest_force_left_ev_angstrom": 0.021, "quench_ps": 14.7, "structure_from_learned_potential": {"lattice_angstrom": [[11.81, 0.0, 0.0], [0.0, 11.81, 0.0], [0.0, 0.0, 30.947]], "sites_fractional": [["In", 0.9808, 0.9754, 0.4758], ["In", 0.2351, 0.2227, 0.4697], ["In", 0.9798, 0.4745, 0.477], ["In", 0.2504, 0.7635, 0.476], ["In", 0.5107, 0.0168, 0.484], ["In", 0.7573, 0.2381, 0.4698], ["In", 0.5263, 0.5354, 0.4799], ["In", 0.7644, 0.7519, 0.4843], ["P", 0.1245, 0.37, 0.4285], ["P", 0.3825, 0.1164, 0.4293], ["P", 0.1204, 0.8689, 0.4255], ["P", 0.3759, 0.63, 0.4323], ["P", 0.6221, 0.3807, 0.4336], ["P", 0.8811, 0.1133, 0.4238], ["P", 0.6228, 0.8712, 0.434], ["P", 0.8759, 0.623, 0.4326], ["In", 0.0005, 0.2477, 0.38], ["In", 0.2477, 0.9965, 0.3809], ["In", 0.9962, 0.7439, 0.3805], ["In", 0.251, 0.501, 0.383], ["In", 0.5015, 0.2536, 0.3826], ["In", 0.742, 0.9933, 0.3824], ["In", 0.5016, 0.7534, 0.3829], ["In", 0.7485, 0.5004, 0.3828], ["P", 0.125, 0.125, 0.3339], ["P", 0.375, 0.375, 0.3339], ["P", 0.125, 0.625, 0.3339], ["P", 0.375, 0.875, 0.3339], ["P", 0.625, 0.125, 0.3339], ["P", 0.875, 0.375, 0.3339], ["P", 0.625, 0.625, 0.3339], ["P", 0.875, 0.875, 0.3339], ["In", 0.0, 0.0, 0.2862], ["In", 0.25, 0.25, 0.2862], ["In", 0.0, 0.5, 0.2862], ["In", 0.25, 0.75, 0.2862], ["In", 0.5, 0.0, 0.2862], ["In", 0.75, 0.25, 0.2862], ["In", 0.5, 0.5, 0.2862], ["In", 0.75, 0.75, 0.2862], ["P", 0.125, 0.375, 0.2385], ["P", 0.375, 0.125, 0.2385], ["P", 0.125, 0.875, 0.2385], ["P", 0.375, 0.625, 0.2385], ["P", 0.625, 0.375, 0.2385], ["P", 0.875, 0.125, 0.2385], ["P", 0.625, 0.875, 0.2385], ["P", 0.875, 0.625, 0.2385], ["In", 0.0, 0.25, 0.1908], ["In", 0.25, 0.0, 0.1908], ["In", 0.0, 0.75, 0.1908], ["In", 0.25, 0.5, 0.1908], ["In", 0.5, 0.25, 0.1908], ["In", 0.75, 0.0, 0.1908], ["In", 0.5, 0.75, 0.1908], ["In", 0.75, 0.5, 0.1908], ["P", 0.125, 0.125, 0.1431], ["P", 0.375, 0.375, 0.1431], ["P", 0.125, 0.625, 0.1431], ["P", 0.375, 0.875, 0.1431], ["P", 0.625, 0.125, 0.1431], ["P", 0.875, 0.375, 0.1431], ["P", 0.625, 0.625, 0.1431], ["P", 0.875, 0.875, 0.1431], ["In", 0.0063, 0.9967, 0.0938], ["In", 0.2523, 0.2455, 0.0898], ["In", 0.0013, 0.4988, 0.0961], ["In", 0.2507, 0.7566, 0.0932], ["In", 0.4873, 0.0101, 0.0924], ["In", 0.751, 0.2505, 0.0962], ["In", 0.4978, 0.5026, 0.0972], ["In", 0.7526, 0.748, 0.0943], ["P", 0.1151, 0.377, 0.0446], ["P", 0.3665, 0.1219, 0.0366], ["P", 0.1277, 0.8784, 0.0388], ["P", 0.3829, 0.6314, 0.0482], ["P", 0.6171, 0.3725, 0.0513], ["P", 0.8917, 0.1388, 0.0474], ["P", 0.6128, 0.8684, 0.0511], ["P", 0.8858, 0.6227, 0.0463], ["In", 0.9845, 0.273, 0.9881], ["In", 0.1793, 0.0182, 0.9754], ["In", 0.0322, 0.7168, 0.9954], ["In", 0.2567, 0.5027, 0.0057], ["In", 0.5045, 0.263, 0.9947], ["In", 0.7422, 0.0142, 0.0203], ["In", 0.5061, 0.7378, 0.9923], ["In", 0.7464, 0.4938, 0.008], ["O", 0.0582, 0.4001, 0.6187], ["O", 0.2824, 0.9883, 0.9182], ["Zr", 0.2979, 0.2513, 0.6774], ["O", 0.6651, 0.0511, 0.7134], ["O", 0.3877, 0.6838, 0.938], ["Be", 0.0217, 0.5293, 0.8096], ["O", 0.0767, 0.4784, 0.531], ["O", 0.5445, 0.6703, 0.6444], ["O", 0.6485, 0.6271, 0.9817], ["Be", 0.6136, 0.9457, 0.7421], ["O", 0.7049, 0.7465, 0.9139], ["O", 0.9418, 0.0056, 0.5974], ["O", 0.3325, 0.5608, 0.7449], ["Be", 0.8425, 0.9387, 0.7582], ["Zr", 0.094, 0.7387, 0.6507], ["O", 0.3812, 0.6969, 0.5738], ["Be", 0.6327, 0.7998, 0.8725], ["Zr", 0.5575, 0.668, 0.5722], ["O", 0.7779, 0.6716, 0.7704], ["O", 0.5388, 0.0238, 0.7783], ["Zr", 0.6195, 0.8345, 0.6502], ["O", 0.7685, 0.0903, 0.7995], ["O", 0.475, 0.4126, 0.8703], ["O", 0.2198, 0.2357, 0.6184], ["Be", 0.7846, 0.5611, 0.7957], ["Be", 0.7965, 0.8078, 0.9407], ["Be", 0.0015, 0.8897, 0.7102], ["Be", 0.5721, 0.9871, 0.5841], ["Zr", 0.7921, 0.3774, 0.7223], ["Be", 0.1931, 0.526, 0.6729], ["O", 0.5439, 0.596, 0.7176], ["Be", 0.004, 0.1116, 0.9013], ["O", 0.8983, 0.9792, 0.7162], ["Be", 0.0051, 0.5326, 0.7214], ["O", 0.9399, 0.0859, 0.8547], ["O", 0.7794, 0.8983, 0.652], ["O", 0.6016, 0.3224, 0.9366], ["Be", 0.1087, 0.1379, 0.5362], ["Be", 0.6399, 0.6019, 0.6786], ["O", 0.1345, 0.0793, 0.4923], ["Be", 0.897, 0.2036, 0.681], ["O", 0.2804, 0.5366, 0.8945], ["O", 0.4836, 0.8886, 0.9507], ["O", 0.9732, 0.311, 0.8378], ["O", 0.0516, 0.2497, 0.5396], ["Be", 0.9173, 0.2716, 0.5354], ["O", 0.3502, 0.3738, 0.9706], ["O", 0.5956, 0.5452, 0.9069], ["Zr", 0.5124, 0.505, 0.7695], ["O", 0.7121, 0.7492, 0.5939], ["Be", 0.1835, 0.47, 0.8674], ["O", 0.0817, 0.9095, 0.6661], ["O", 0.911, 0.8922, 0.8788], ["Be", 0.5686, 0.4174, 0.9056], ["Be", 0.7537, 0.0434, 0.5225], ["O", 0.8671, 0.6975, 0.5461], ["O", 0.1556, 0.195, 0.9718], ["O", 0.9234, 0.94, 0.7979], ["Zr", 0.2365, 0.4211, 0.7619], ["O", 0.3473, 0.9258, 0.8358], ["Be", 0.9456, 0.656, 0.5865], ["O", 0.1739, 0.0622, 0.5689], ["O", 0.6123, 0.943, 0.8769], ["O", 0.1666, 0.6223, 0.9673], ["O", 0.2469, 0.6447, 0.6661], ["Zr", 0.4043, 0.2926, 0.8317], ["O", 0.2535, 0.3911, 0.8266], ["Be", 0.9881, 0.9577, 0.8442], ["O", 0.688, 0.4739, 0.6716], ["Be", 0.8495, 0.7775, 0.6657], ["Zr", 0.3539, 0.1526, 0.5834], ["O", 0.0771, 0.5003, 0.7621], ["O", 0.578, 0.2691, 0.816], ["O", 0.7415, 0.6984, 0.6828], ["O", 0.4704, 0.0418, 0.5527], ["O", 0.9458, 0.2297, 0.9209], ["O", 0.2869, 0.8955, 0.5238], ["O", 0.7509, 0.9246, 0.9593], ["O", 0.0985, 0.8893, 0.7487], ["O", 0.8745, 0.5297, 0.7237], ["O", 0.7313, 0.108, 0.8992], ["O", 0.2568, 0.4171, 0.685], ["O", 0.2875, 0.2558, 0.5347], ["O", 0.7601, 0.3612, 0.8657], ["O", 0.7246, 0.8826, 0.7566], ["Be", 0.3567, 0.5713, 0.5613], ["Zr", 0.394, 0.9789, 0.6918], ["O", 0.9905, 0.1824, 0.6419], ["O", 0.7118, 0.0066, 0.5724], ["Be", 0.0466, 0.9806, 0.7803], ["O", 0.6728, 0.4794, 0.793], ["O", 0.6796, 0.5384, 0.5782], ["O", 0.6427, 0.2763, 0.7161], ["O", 0.6158, 0.6767, 0.508], ["O", 0.189, 0.1103, 0.6893], ["Zr", 0.346, 0.8618, 0.5887], ["Zr", 0.9208, 0.1853, 0.7966], ["O", 0.4398, 0.2379, 0.6271], ["Zr", 0.7495, 0.4151, 0.6161], ["O", 0.8783, 0.3046, 0.5848], ["O", 0.468, 0.5276, 0.5424], ["Be", 0.7338, 0.7826, 0.7878], ["Be", 0.3366, 0.6587, 0.7816], ["O", 0.8664, 0.3432, 0.663], ["Be", 0.1804, 0.6681, 0.8519], ["O", 0.9323, 0.764, 0.6198], ["Be", 0.6886, 0.3544, 0.8191], ["O", 0.06, 0.556, 0.6759], ["Zr", 0.1629, 0.3622, 0.5696], ["O", 0.0342, 0.0058, 0.9333], ["O", 0.5024, 0.7523, 0.8707], ["Be", 0.1508, 0.1511, 0.7364], ["Zr", 0.8282, 0.1403, 0.5983], ["O", 0.4152, 0.3656, 0.7688], ["O", 0.9268, 0.7948, 0.9513], ["O", 0.3543, 0.1332, 0.8138], ["O", 0.891, 0.5113, 0.8175], ["Zr", 0.1086, 0.0527, 0.6326], ["O", 0.7915, 0.127, 0.6625], ["O", 0.1232, 0.1723, 0.8821], ["Zr", 0.7758, 0.9756, 0.8511], ["Be", 0.1416, 0.582, 0.5537], ["Zr", 0.2362, 0.8635, 0.7851], ["O", 0.6612, 0.0999, 0.4927], ["O", 0.0641, 0.1119, 0.7699], ["O", 0.1589, 0.6897, 0.5247], ["Zr", 0.7614, 0.2663, 0.9201], ["Zr", 0.2419, 0.2913, 0.9304], ["O", 0.6742, 0.2537, 0.6122], ["O", 0.7808, 0.3021, 0.7859], ["Zr", 0.6144, 0.9997, 0.9368], ["Be", 0.7906, 0.0083, 0.6878], ["O", 0.8295, 0.3652, 0.9712], ["O", 0.9509, 0.7601, 0.6998], ["Be", 0.7784, 0.6294, 0.5814], ["O", 0.7195, 0.8137, 0.8344], ["O", 0.1765, 0.8189, 0.5977], ["O", 0.3698, 0.8282, 0.656], ["O", 0.1029, 0.5628, 0.8462], ["O", 0.8767, 0.5501, 0.6088], ["O", 0.4372, 0.1459, 0.6985], ["O", 0.2514, 0.5077, 0.5716], ["Zr", 0.5972, 0.1705, 0.6634], ["Be", 0.4109, 0.0233, 0.7924], ["Be", 0.0084, 0.5208, 0.627], ["O", 0.9052, 0.2388, 0.7292], ["Be", 0.8229, 0.659, 0.7234], ["O", 0.4382, 0.6042, 0.8126], ["Zr", 0.4424, 0.5876, 0.8798], ["O", 0.8475, 0.1454, 0.5296], ["Be", 0.874, 0.398, 0.8406], ["Be", 0.1737, 0.9728, 0.5275], ["O", 0.8242, 0.9162, 0.5103], ["Zr", 0.6386, 0.1628, 0.7687], ["O", 0.5602, 0.0126, 0.6365], ["Be", 0.9655, 0.3125, 0.6276], ["O", 0.1228, 0.3816, 0.9008], ["Zr", 0.3982, 0.6853, 0.6943], ["O", 0.3161, 0.0193, 0.6272], ["Zr", 0.2477, 0.0688, 0.8615], ["Zr", 0.8441, 0.8701, 0.5787], ["O", 0.3458, 0.2123, 0.89], ["O", 0.5337, 0.875, 0.7069], ["O", 0.3284, 0.9849, 0.7516], ["O", 0.8694, 0.352, 0.4987], ["Zr", 0.3745, 0.8405, 0.8991], ["O", 0.2331, 0.7043, 0.8083], ["O", 0.0611, 0.8946, 0.5292], ["O", 0.2268, 0.7446, 0.8909], ["O", 0.3553, 0.767, 0.748], ["Be", 0.6588, 0.637, 0.9323], ["Be", 0.1248, 0.7956, 0.5511], ["O", 0.2184, 0.2622, 0.7406], ["Be", 0.0405, 0.2855, 0.8822], ["O", 0.0706, 0.6212, 0.5969], ["Be", 0.2503, 0.6454, 0.927], ["Be", 0.9658, 0.8984, 0.9237], ["O", 0.5302, 0.8514, 0.5868], ["O", 0.1235, 0.9602, 0.8288], ["O", 0.6307, 0.1272, 0.9813]]}, "structure_after_r2scan": {"lattice_angstrom": [[11.81, 0.0, 0.0], [0.0, 11.81, 0.0], [0.0, 0.0, 30.947]], "sites_fractional": [["In", 0.9798, 0.9762, 0.4771], ["In", 0.2322, 0.2213, 0.4703], ["In", 0.9778, 0.4722, 0.4782], ["In", 0.2472, 0.764, 0.4771], ["In", 0.5118, 0.0188, 0.4845], ["In", 0.7554, 0.2385, 0.4703], ["In", 0.5262, 0.5365, 0.481], ["In", 0.7623, 0.7524, 0.4847], ["P", 0.1234, 0.3707, 0.4293], ["P", 0.3816, 0.1168, 0.4299], ["P", 0.1178, 0.8697, 0.4262], ["P", 0.3749, 0.6307, 0.4334], ["P", 0.6207, 0.3813, 0.4342], ["P", 0.8803, 0.1141, 0.4246], ["P", 0.622, 0.872, 0.4349], ["P", 0.8753, 0.6226, 0.4337], ["In", 0.0004, 0.2475, 0.3802], ["In", 0.2471, 0.996, 0.3813], ["In", 0.9955, 0.743, 0.3808], ["In", 0.2511, 0.5008, 0.3832], ["In", 0.5009, 0.2533, 0.3827], ["In", 0.7421, 0.9933, 0.3826], ["In", 0.5014, 0.7531, 0.3833], ["In", 0.7485, 0.5004, 0.3831], ["P", 0.125, 0.125, 0.3339], ["P", 0.375, 0.375, 0.3339], ["P", 0.125, 0.625, 0.3339], ["P", 0.375, 0.875, 0.3339], ["P", 0.625, 0.125, 0.3339], ["P", 0.875, 0.375, 0.3339], ["P", 0.625, 0.625, 0.3339], ["P", 0.875, 0.875, 0.3339], ["In", 0.0, 0.0, 0.2862], ["In", 0.25, 0.25, 0.2862], ["In", 0.0, 0.5, 0.2862], ["In", 0.25, 0.75, 0.2862], ["In", 0.5, 0.0, 0.2862], ["In", 0.75, 0.25, 0.2862], ["In", 0.5, 0.5, 0.2862], ["In", 0.75, 0.75, 0.2862], ["P", 0.125, 0.375, 0.2385], ["P", 0.375, 0.125, 0.2385], ["P", 0.125, 0.875, 0.2385], ["P", 0.375, 0.625, 0.2385], ["P", 0.625, 0.375, 0.2385], ["P", 0.875, 0.125, 0.2385], ["P", 0.625, 0.875, 0.2385], ["P", 0.875, 0.625, 0.2385], ["In", 0.0, 0.25, 0.1908], ["In", 0.25, 0.0, 0.1908], ["In", 0.0, 0.75, 0.1908], ["In", 0.25, 0.5, 0.1908], ["In", 0.5, 0.25, 0.1908], ["In", 0.75, 0.0, 0.1908], ["In", 0.5, 0.75, 0.1908], ["In", 0.75, 0.5, 0.1908], ["P", 0.125, 0.125, 0.1431], ["P", 0.375, 0.375, 0.1431], ["P", 0.125, 0.625, 0.1431], ["P", 0.375, 0.875, 0.1431], ["P", 0.625, 0.125, 0.1431], ["P", 0.875, 0.375, 0.1431], ["P", 0.625, 0.625, 0.1431], ["P", 0.875, 0.875, 0.1431], ["In", 0.0053, 0.9965, 0.0937], ["In", 0.251, 0.2453, 0.0899], ["In", 0.0007, 0.4993, 0.0962], ["In", 0.2491, 0.7565, 0.0935], ["In", 0.4851, 0.0106, 0.0925], ["In", 0.7509, 0.2504, 0.0963], ["In", 0.4976, 0.5027, 0.0975], ["In", 0.7518, 0.7482, 0.0948], ["P", 0.1131, 0.3757, 0.0453], ["P", 0.3623, 0.1204, 0.0368], ["P", 0.1253, 0.876, 0.0395], ["P", 0.3806, 0.6301, 0.049], ["P", 0.6148, 0.3706, 0.052], ["P", 0.8898, 0.1384, 0.0475], ["P", 0.6094, 0.8656, 0.0529], ["P", 0.8825, 0.6225, 0.0469], ["In", 0.9823, 0.2725, 0.9889], ["In", 0.1756, 0.0191, 0.9776], ["In", 0.029, 0.7145, 0.9961], ["In", 0.2556, 0.5004, 0.0063], ["In", 0.5018, 0.2607, 0.9958], ["In", 0.7376, 0.0131, 0.0229], ["In", 0.5032, 0.7375, 0.9939], ["In", 0.744, 0.492, 0.0088], ["O", 0.0571, 0.3989, 0.6195], ["O", 0.2775, 0.9866, 0.921], ["Zr", 0.2962, 0.2533, 0.6779], ["O", 0.6658, 0.0524, 0.7145], ["O", 0.3825, 0.6805, 0.9401], ["Be", 0.019, 0.5272, 0.8109], ["O", 0.0747, 0.4785, 0.5322], ["O", 0.5431, 0.67, 0.6457], ["O", 0.6466, 0.6278, 0.9839], ["Be", 0.6126, 0.9476, 0.7423], ["O", 0.699, 0.7464, 0.9161], ["O", 0.939, 0.0032, 0.5998], ["O", 0.331, 0.5606, 0.7463], ["Be", 0.8412, 0.939, 0.759], ["Zr", 0.0908, 0.7368, 0.652], ["O", 0.3797, 0.6954, 0.5756], ["Be", 0.6274, 0.8006, 0.8742], ["Zr", 0.5561, 0.6679, 0.5733], ["O", 0.7795, 0.6756, 0.7716], ["O", 0.5354, 0.0292, 0.7775], ["Zr", 0.6185, 0.8336, 0.6509], ["O", 0.764, 0.0971, 0.803], ["O", 0.4716, 0.4088, 0.8728], ["O", 0.2206, 0.2379, 0.6191], ["Be", 0.7846, 0.5637, 0.7962], ["Be", 0.7923, 0.8047, 0.9432], ["Be", 0.0, 0.8871, 0.7121], ["Be", 0.57, 0.9877, 0.585], ["Zr", 0.7919, 0.3787, 0.7229], ["Be", 0.1914, 0.5273, 0.6745], ["O", 0.5422, 0.596, 0.7189], ["Be", 0.0019, 0.1101, 0.9035], ["O", 0.897, 0.9776, 0.7171], ["Be", 0.0034, 0.5319, 0.7226], ["O", 0.9373, 0.087, 0.8569], ["O", 0.7773, 0.8978, 0.6537], ["O", 0.601, 0.3195, 0.9385], ["Be", 0.1078, 0.1386, 0.5374], ["Be", 0.6387, 0.6026, 0.6799], ["O", 0.1334, 0.078, 0.4942], ["Be", 0.8942, 0.2033, 0.6815], ["O", 0.2782, 0.5302, 0.8972], ["O", 0.4793, 0.8864, 0.9529], ["O", 0.972, 0.3079, 0.838], ["O", 0.0499, 0.25, 0.5403], ["Be", 0.916, 0.27, 0.5363], ["O", 0.3471, 0.369, 0.9723], ["O", 0.5899, 0.5431, 0.9102], ["Zr", 0.51, 0.5036, 0.7705], ["O", 0.7107, 0.7492, 0.595], ["Be", 0.1805, 0.4679, 0.8691], ["O", 0.0801, 0.9067, 0.6682], ["O", 0.9073, 0.8935, 0.8801], ["Be", 0.5646, 0.4147, 0.9081], ["Be", 0.7536, 0.0421, 0.5235], ["O", 0.8661, 0.6964, 0.5477], ["O", 0.153, 0.1959, 0.9737], ["O", 0.9201, 0.9467, 0.7988], ["Zr", 0.2347, 0.4204, 0.7627], ["O", 0.3344, 0.9178, 0.8413], ["Be", 0.9442, 0.6557, 0.5878], ["O", 0.1703, 0.0628, 0.5707], ["O", 0.6089, 0.943, 0.8789], ["O", 0.1634, 0.6197, 0.9689], ["O", 0.2439, 0.6467, 0.6687], ["Zr", 0.4021, 0.2925, 0.8329], ["O", 0.2513, 0.389, 0.8275], ["Be", 0.9846, 0.9604, 0.8457], ["O", 0.6872, 0.4743, 0.6727], ["Be", 0.8469, 0.7781, 0.6667], ["Zr", 0.3537, 0.1524, 0.5838], ["O", 0.0751, 0.4987, 0.7633], ["O", 0.5768, 0.273, 0.8153], ["O", 0.7394, 0.6993, 0.684], ["O", 0.4715, 0.0446, 0.5535], ["O", 0.9438, 0.2295, 0.9222], ["O", 0.2833, 0.8952, 0.5263], ["O", 0.7475, 0.9204, 0.9629], ["O", 0.0962, 0.8861, 0.7511], ["O", 0.873, 0.5306, 0.7252], ["O", 0.7297, 0.1064, 0.9027], ["O", 0.2555, 0.4186, 0.6864], ["O", 0.2843, 0.254, 0.5354], ["O", 0.7555, 0.3615, 0.866], ["O", 0.7221, 0.8868, 0.7595], ["Be", 0.3557, 0.5704, 0.5623], ["Zr", 0.3936, 0.9804, 0.6906], ["O", 0.9897, 0.1819, 0.6434], ["O", 0.7103, 0.0061, 0.5736], ["Be", 0.047, 0.9798, 0.7819], ["O", 0.6699, 0.4837, 0.7943], ["O", 0.6787, 0.5386, 0.5794], ["O", 0.643, 0.2778, 0.7173], ["O", 0.6145, 0.6781, 0.5097], ["O", 0.1896, 0.1089, 0.6896], ["Zr", 0.343, 0.8587, 0.5902], ["Zr", 0.9217, 0.1815, 0.7973], ["O", 0.4392, 0.237, 0.6278], ["Zr", 0.7491, 0.416, 0.6168], ["O", 0.8771, 0.3034, 0.586], ["O", 0.4671, 0.5269, 0.5435], ["Be", 0.7322, 0.7844, 0.7897], ["Be", 0.3353, 0.6572, 0.7833], ["O", 0.8671, 0.3434, 0.6642], ["Be", 0.1754, 0.6672, 0.8526], ["O", 0.9298, 0.7635, 0.6215], ["Be", 0.6852, 0.3588, 0.82], ["O", 0.0578, 0.5549, 0.677], ["Zr", 0.1618, 0.3619, 0.5701], ["O", 0.0287, 0.005, 0.9362], ["O", 0.4979, 0.7504, 0.8734], ["Be", 0.1514, 0.1492, 0.7365], ["Zr", 0.8267, 0.1391, 0.5989], ["O", 0.4118, 0.3648, 0.7699], ["O", 0.9231, 0.792, 0.9522], ["O", 0.3512, 0.1321, 0.8143], ["O", 0.8892, 0.5109, 0.8179], ["Zr", 0.1053, 0.05, 0.6339], ["O", 0.7897, 0.1265, 0.663], ["O", 0.1213, 0.1692, 0.8846], ["Zr", 0.7718, 0.9769, 0.853], ["Be", 0.1399, 0.5814, 0.5545], ["Zr", 0.2368, 0.8624, 0.7873], ["O", 0.6614, 0.1013, 0.4947], ["O", 0.0649, 0.1107, 0.7703], ["O", 0.1576, 0.6899, 0.5262], ["Zr", 0.7619, 0.2678, 0.9197], ["Zr", 0.2388, 0.2894, 0.9312], ["O", 0.6734, 0.2554, 0.6137], ["O", 0.7886, 0.3131, 0.7891], ["Zr", 0.6121, 0.9955, 0.9394], ["Be", 0.7897, 0.008, 0.6885], ["O", 0.8266, 0.364, 0.9722], ["O", 0.9452, 0.7575, 0.7023], ["Be", 0.7772, 0.6298, 0.5821], ["O", 0.7157, 0.8141, 0.8363], ["O", 0.1736, 0.8186, 0.5994], ["O", 0.3676, 0.8278, 0.6577], ["O", 0.1008, 0.5607, 0.8476], ["O", 0.8759, 0.5498, 0.6101], ["O", 0.4372, 0.1469, 0.6998], ["O", 0.2503, 0.5074, 0.5726], ["Zr", 0.5963, 0.1713, 0.6641], ["Be", 0.4078, 0.0406, 0.7853], ["Be", 0.0076, 0.5194, 0.6278], ["O", 0.8976, 0.2341, 0.7302], ["Be", 0.8265, 0.664, 0.7243], ["O", 0.4351, 0.5997, 0.8146], ["Zr", 0.4388, 0.5856, 0.8819], ["O", 0.8492, 0.1422, 0.5311], ["Be", 0.8661, 0.3894, 0.8346], ["Be", 0.1705, 0.9727, 0.5295], ["O", 0.8225, 0.9158, 0.5117], ["Zr", 0.6384, 0.1645, 0.7692], ["O", 0.5583, 0.0136, 0.6377], ["Be", 0.9645, 0.3114, 0.6283], ["O", 0.1191, 0.3794, 0.902], ["Zr", 0.3973, 0.6857, 0.6967], ["O", 0.3163, 0.0183, 0.6272], ["Zr", 0.2467, 0.0658, 0.8634], ["Zr", 0.8431, 0.8688, 0.5792], ["O", 0.343, 0.2097, 0.8906], ["O", 0.5332, 0.8765, 0.7075], ["O", 0.3258, 0.985, 0.7512], ["O", 0.8665, 0.351, 0.5005], ["Zr", 0.3672, 0.8373, 0.9019], ["O", 0.2303, 0.7027, 0.8093], ["O", 0.0578, 0.8944, 0.5316], ["O", 0.2213, 0.7386, 0.8926], ["O", 0.358, 0.766, 0.7511], ["Be", 0.6541, 0.6364, 0.9344], ["Be", 0.1235, 0.7954, 0.5525], ["O", 0.2165, 0.2615, 0.7409], ["Be", 0.0373, 0.2841, 0.8828], ["O", 0.0693, 0.6205, 0.5982], ["Be", 0.2457, 0.6402, 0.9283], ["Be", 0.9615, 0.897, 0.9252], ["O", 0.5279, 0.8523, 0.5883], ["O", 0.1187, 0.9608, 0.83], ["O", 0.6199, 0.1192, 0.9852]]}, "definitions": "The barrier for holes is the channel's valence edge less the insulator's, and that for electrons is the insulator's conduction edge less the channel's. By our own rule, the glass's valence edge passes over one filled level for every 20 anions, which in oxides usually puts it 0.2 to 0.7 eV under the highest, and with nitrogen can put it further. Its conduction edge passes over up to as many empty levels that are spread over fewer than ten atoms.", "run_times": ["r²SCAN and HSE06 on the channel's crystal in our DFT code (8 atoms): 28 s on 16 vCPUs (AMD EPYC).", "melt, quench and vibrations of the glass with PET-MAD, 6 runs (120 atoms): 2,564 to 3,360 s each on 4 vCPUs (AMD EPYC).", "r²SCAN relaxation of the glass in our DFT code, 6 runs (120 atoms): 174 to 343 s each on 16 vCPUs (AMD EPYC, Intel Xeon).", "levels of the glass in our DFT code, once with HSE06 and twice with dielectric-dependent PBE0, 6 runs (120 atoms): 174 to 747 s each on 16 vCPUs (AMD EPYC, Intel Xeon).", "melt and quench of the insulator on the channel with PET-MAD, 10 runs (268 atoms): 1,334 to 3,686 s each on 16 vCPUs (AMD EPYC).", "r²SCAN relaxation of the stack in our DFT code, 10 runs (268 atoms): 171 to 715 s each on 16 vCPUs (AMD EPYC, Intel Xeon)."]}